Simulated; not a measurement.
{"formula": "Zn2SnO4", "space_group": "Cmmm", "property": "point defect", "of": {"defect": "Zn vacancy"}, "method": {"name": "HSE06 supercell at one k-point, with the atoms held where r²SCAN left them after a search in PBEsol, and corrected for its size", "program": "VASP 6.6.1, with our DFT code for the band gap and the permittivities, and pydefect 0.10.1 for the correction"}, "notes": ["Charges from +2 to −2 were calculated, in a supercell of 63 atoms whose images lie 9.5 Å apart. There, at one mean-value k-point, away from Γ, VASP relaxed 32 defect structures with PBEsol, and then, with r²SCAN, the best at each charge that the defect held. A relaxation stops, often at its first step in the second functional, once it is predicted to gain under 4 meV more in the first or 8 meV in the second, and that gain is counted. One that runs out of steps may have up to 50 meV left. The size correction (after Kumagai and Oba) uses a static permittivity of 9 to 41 by axis.", "VASP then ran HSE06 on six of the defect's structures and on the perfect cell, with the atoms held. Those are the states that were stable in r²SCAN or might become so, and the hybrid hasn't tested any other charge. The valence-band top is the perfect cell's highest level, moved by r²SCAN's step from its k-point to the true top, and the gap of 2.5 eV is HSE06's by our DFT code. These values leave out spin–orbit coupling, which hardly changes the ground state's gap.", "Each charge's spin was chosen at a k-point that splits degenerate levels, and in PBEsol unless another came close there, so a higher one may be the true one. Only the nearest neighbours are listed, so longer bonds may be left out.", "The remaining notes are on the crystal's structure and ground state.", "The gap of an oxide of Zn, Cd, In or tetravalent Sn in r²SCAN is often half the real one."], "caution": "Some of these results are doubtful; see the notes after them.", "values": {"host_band_gap_eV": 2.48, "stable_charges": [2, 1, -1, -2], "further_charges_may_be_stable": true, "transition_levels": [{"charges": "+2/+1", "above_valence_band_eV": 0.21, "below_conduction_band_eV": 2.27}, {"charges": "+1/-1", "above_valence_band_eV": 0.62, "below_conduction_band_eV": 1.87}, {"charges": "-1/-2", "above_valence_band_eV": 0.88, "below_conduction_band_eV": 1.61}]}, "structure": {"cell": {"a": 5.701, "b": 8.912, "c": 3.222}, "sites": [["Zn", "4i", 0, 0.163, 0], ["Sn", "2c", 0.5, 0, 0.5], ["O", "4g", 0.2533, 0, 0], ["O", "4j", 0, 0.2759, 0.5]], "relaxed_in": "r²SCAN", "starting_structure": "a guess, made by putting other elements into another crystal's structure, and relaxing or resizing it with learned potentials"}, "ground_state": {"method": "r²SCAN", "program": "our DFT code", "energy_above_hull_meV_per_atom": 51, "magnetic_order": "none"}, "notes_on_the_results": {"notes": ["As the Fermi level rises through the gap, the defect's charge goes from +2 to +1, then −1, then −2. (+2/+1) lies 0.21 eV above the valence-band top and 2.27 eV below the conduction-band bottom. (+1/−1) lies 0.62 eV above the valence-band top and 1.87 eV below the conduction-band bottom. It takes more than one electron at once, but there the charge 0 lies 0.08 eV higher, so near that a negative U isn't shown. (−1/−2) lies 0.88 eV above the valence-band top and 1.61 eV below the conduction-band bottom.", "Counting from the valence-band top, the study from r²SCAN's energies, in the same gap, has (+2/−1) at 0.41 eV; (−1/−2) at 1.38 eV.", "At a charge of −2, one Zn atom nearby moves 1.5 Å, to lie between two empty sites, and then has 6 O at 2.00 to 2.28 Å, while one other Zn atom moves 1.3 Å towards the site. At a charge of −1, with one unpaired electron and 61% of the atoms' spin on two O, one Zn atom nearby moves 1.5 Å, to lie between two empty sites, and then has 6 O at 1.98 to 2.27 Å, while one other Zn atom moves 1.4 Å towards the site. At a charge of +1, with one unpaired electron and 71% of the atoms' spin on one O, one O atom nearby moves 2.3 Å, into the empty site, and then has 1 O at 1.35 Å. At a charge of +2, with two unpaired electrons and 76% of the atoms' spin on two O, one O atom nearby moves 2.0 Å, into the empty site, and then has 1 O at 1.29 Å.", "At a charge of +2, HSE06 leaves a force of 2.4 eV/Å, net of any in the perfect cell, on an atom, so that state might gain up to some tenths of an eV by relaxing.", "At a charge of +2 at least one starting structure didn't settle, or rearranged the whole cell, and is left out. At a charge of 0 or above, the vacancy's holes can bond the anions around it in many ways. So further starting structures brought those anions together, or moved one towards the empty site. The most promising new structures, if any, were also relaxed in r²SCAN, and count where it finds them clearly lower. A still lower one isn't ruled out. That near the valence-band top, and at so high a charge, (+2/+1) may not lie in the gap at all, given the error of the correction for the cell's size.", "In the study in r²SCAN, the last hole at a charge of +2 is bound hardly more deeply, if at all, than one that traps itself in the perfect crystal, which gains 0.55 eV with its self-interaction avoided. So it may belong or pass to the host, and that charge may not be stable. HSE06 often makes so wide a gap too narrow, by a few tenths of an eV or, in the widest, by over 2 eV, so levels may lie further from one edge or both than is given, and one just inside the true gap may be missed.", "The remaining notes are on the crystal's structure and ground state.", "Another structure of this formula, one from the Materials Project in space group Imma, lies 32 meV per atom below the crystal."], "on_the_method": {"known_error": "This sort of defect wasn't checked systematically, but donors' levels deeper than 0.1 eV were 0.3 eV from measured ones on average, and anion vacancies' 0.5 eV."}}, "run_times": {"this_property": ["Our DFT code, r²SCAN single point (7 atoms, 120 k-points): 4 s on 4 vCPUs (AMD EPYC).", "Our DFT code, HSE06 single point with band energies (7 atoms, 225 k-points, bands at 3 k-points): 39 s on 16 vCPUs (AMD EPYC).", "Our DFT code, r²SCAN single point with band energies (7 atoms, 250 k-points, bands at 4 k-points): 6 s on 4 vCPUs (AMD EPYC).", "Our DFT code, r²SCAN DFPT Γ-point phonons, permittivity and Born charges with their ground state (7 atoms, 288 k-points, further k-points of its own for the field's response): 37 s on 16 vCPUs (AMD EPYC).", "pydefect, finite-size charge corrections, 40 runs: 2 to 6 s each on 4 vCPUs (AMD EPYC), summing to 1.9 min.", "Its runs, timed or not, include those on the perfect crystal, and the semilocal search for the defect's structures."]}}